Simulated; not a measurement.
{"material": "Pt₂Si on O-terminated diamond(001)", "family": "contacts to diamond", "design": {"semiconductor": "diamond", "face": "(001)", "contact": "Pt2Si", "termination": "O"}, "name": "Pt₂Si on O-terminated diamond(001)", "semiconductor": "diamond", "semiconductor_face": "(001)", "contact": "Pt2Si", "contact_structure": "ThH₂ type", "contact_space_group": "I4/mmm", "spin": "none, so any magnetic order is left out", "terminating_element": "O", "segregated_element": null, "method": "Periodic cells of alternating semiconductor and contact, each with two interfaces and its own orientation of the contact, which takes the strain. The learned potential PET-MAD chose each cell's endings and arrangement. Our DFT code then relaxed all but the semiconductor's middle in r²SCAN (PAW, 480 eV). A barrier joins r²SCAN's Fermi level to the bulk's HSE06 band edges through the electrostatic potential in that middle, with spin–orbit coupling in the valence edge. It and the interface energy are means of the cell's two interfaces. The interface energy is against the bulk semiconductor and the strained contact, whose strain energy is the learned potential's, at the chemical potentials given, which are in the middle of any range that is left free, and against the pure element for any added atoms. That with no reservoir has each cell at the potentials that favour it least, of those that the two crystals allow. A relaxation has settled once its forces are under 0.12 eV/Å and the next step promises under 0.03 eV, or once they are under 0.35 eV/Å and two steps have gained under 0.03 eV.", "check_against_measurements": {"summary": "This method failed its comparison with measurements on such contacts. Against published hole barriers of 38 contacts on bare or terminated diamond, it was 0.62 eV off (root mean square), and 0.31 eV too high on average. The difference between two contacts or terminations was 0.66 eV off, which ties with the 0.67 eV of predicting none. Compounds and interface energies are unchecked. That comparison came before terminated faces were made to keep their order, and a rerun of most of those cases was no better. The calculated gap is 5.30 eV, against a measured 5.47 (as quoted by Baumann and Nemanich, Journal of Applied Physics 83, 2072, 1998). So these values are this method's, and aren't known to be a real contact's.", "properties": {}}, "notes": ["the interface energy includes the added atoms' binding, against their own gas or crystal, so it can be negative", "every interface is clean and at 0 K; the search lets the outer 3 to 4 Å of each crystal mix, which for a reactive metal can take up most or all of the contact, as that may be only 11 Å thick", "the search is short and can miss the lowest arrangement, and the barriers have no image lowering or band bending", "the k-mesh is shifted to leave out the zone's centre, so states at a band's very edge aren't sampled; a negative barrier means that the Fermi level lies in the band, and its size is rough", "VASP supplied the band edges' small steps from the k-mesh to the true extrema, and the spin–orbit shift", "each face has one terminating atom for each of its outer atoms, and the search favoured arrangements that keep that layer on it under the contact"], "caution": "Some of these results are doubtful; see the notes after them.", "electron_barrier_eV": 3.6, "hole_barrier_eV": 1.7, "hse06_band_gap_eV": 5.3, "interface_energy_J_per_m2": -1.58, "interface_energy_with_no_reservoir_J_per_m2": -0.99, "values_are": "means over the cells", "cells_without_a_result": 0, "barrier_standard_error_eV": 0.37, "barrier_standard_error_is": "from the 0.52 eV by which such a contact's cells usually scatter", "chemical_potentials_against_the_elements_eV": {"C": 0.0, "Pt": -0.58, "Si": -1.16}, "cells": [{"contact_face": "(001)", "contact_strains_percent": [1.0, 1.0], "area_angstrom2": 31.7, "formula": "C90O10Pt16Si10", "electron_barrier_eV": 3.54, "hole_barrier_eV": 1.75, "interface_energy_J_per_m2": -1.58, "k_mesh": [6, 6, 1], "largest_force_eV_per_angstrom": 0.169, "relaxation_settled": true, "thickest_mixed_layer_angstrom": 0.0, "contact_atoms": 26, "contact_atoms_over_3.6_angstrom_from_the_semiconductors": 22, "structure_from_the_learned_potential": {"lattice_angstrom": [[2.518, 5.035, 0.0], [-5.035, 2.518, 0.0], [0.277, 1.684, 31.857]], "species": ["Si", "Si", "Pt", "Pt", "Pt", "Pt", "Si", "Si", "O", "O", "O", "O", "O", "C", "C", "C", "C", "C", "C", "C", "C", "C", "C", "C", "C", "C", "C", "C", "C", "C", "C", "C", "C", "C", "C", "C", "C", "C", "C", "C", "C", "C", "C", "C", "C", "C", "C", "C", "C", "C", "C", "C", "C", "C", "C", "C", "C", "C", "C", "C", "C", "C", "C", "C", "C", "C", "C", "C", "C", "C", "C", "C", "C", "C", "C", "C", "C", "C", "C", "C", "C", "C", "C", "C", "C", "C", "C", "C", "C", "C", "C", "C", "C", "C", "C", "C", "C", "C", "C", "C", "C", "C", "C", "O", "O", "O", "O", "O", "Si", "Si", "Pt", "Pt", "Pt", "Pt", "Si", "Si", "Pt", "Pt", "Pt", "Pt", "Si", "Si", "Pt", "Pt", "Pt", "Pt"], "cartesian_positions_angstrom": [[0.249, 3.013, -12.628], [-3.424, 1.878, -12.62], [-0.34, 4.96, -11.293], [-2.877, 6.273, -11.253], [-4.103, 3.706, -11.105], [-1.571, 2.389, -10.995], [-2.172, 4.465, -9.883], [1.565, 5.365, -9.554], [0.3, 5.13, -8.47], [-4.869, 2.594, -8.307], [-1.93, 4.92, -8.306], [1.038, 2.512, -7.869], [-1.235, 2.522, -7.811], [-2.72, 5.003, -7.221], [0.515, 5.067, -7.115], [2.153, 5.047, -7.03], [-0.021, 2.524, -7.013], [-2.314, 2.513, -6.983], [-2.568, 3.771, -6.274], [-2.483, 1.265, -6.272], [-2.572, 6.274, -6.266], [0.037, 3.806, -6.227], [-0.05, 1.255, -6.168], [-1.266, 6.274, -5.408], [-1.246, 3.825, -5.36], [-3.788, 3.752, -5.348], [1.258, 3.745, -5.303], [-1.252, 1.282, -5.268], [-1.264, 5.048, -4.468], [-3.779, 2.504, -4.473], [-3.777, 5.014, -4.438], [-1.262, 2.542, -4.435], [1.259, 5.029, -4.422], [0.0, 5.036, -3.561], [-2.518, 2.518, -3.561], [-2.518, 5.036, -3.561], [0.0, 0.0, -3.561], [0.0, 2.518, -3.561], [0.0, 6.294, -2.67], [-2.518, 3.777, -2.67], [-2.518, 6.294, -2.67], [0.0, 1.259, -2.67], [0.0, 3.777, -2.67], [1.259, 3.777, -1.78], [-1.259, 1.259, -1.78], [-1.259, 3.777, -1.78], [-1.259, 6.294, -1.78], [-3.777, 3.777, -1.78], [1.259, 5.036, -0.89], [-1.259, 2.518, -0.89], [-1.259, 5.036, -0.89], [-3.777, 2.518, -0.89], [1.259, 2.518, -0.89], [-2.518, 5.036, 0.0], [0.0, 0.0, 0.0], [0.0, 2.518, 0.0], [0.0, 5.036, 0.0], [-2.518, 2.518, 0.0], [-2.518, 6.294, 0.89], [0.0, 1.259, 0.89], [0.0, 3.777, 0.89], [-2.518, 1.259, 0.89], [-2.518, 3.777, 0.89], [-1.259, 3.777, 1.78], [-1.259, 6.294, 1.78], [-3.777, 3.777, 1.78], [1.259, 3.777, 1.78], [-1.259, 1.259, 1.78], [-1.259, 5.036, 2.67], [-3.777, 2.518, 2.67], [1.259, 2.518, 2.67], [1.259, 5.036, 2.67], [-1.259, 2.518, 2.67], [0.0, 2.518, 3.561], [0.0, 5.036, 3.561], [-2.518, 2.518, 3.561], [-2.518, 5.036, 3.561], [0.0, 0.0, 3.561], [-0.004, 3.777, 4.443], [0.001, 1.252, 4.45], [-0.008, 6.298, 4.446], [-2.516, 6.294, 4.452], [-2.514, 3.778, 4.455], [-1.266, 1.262, 5.31], [1.259, 3.758, 5.321], [-1.259, 3.791, 5.336], [-3.768, 3.761, 5.361], [-1.263, 6.307, 5.368], [-1.263, 2.543, 6.187], [1.251, 5.02, 6.162], [-3.773, 4.997, 6.239], [-1.255, 5.07, 6.254], [-3.778, 2.507, 6.31], [-0.035, 2.501, 7.06], [0.055, 5.055, 7.091], [2.442, 5.043, 7.109], [-2.524, 5.031, 7.158], [-2.452, 2.508, 7.183], [-0.002, 3.778, 7.888], [-0.393, 1.276, 7.94], [-2.696, 6.3, 7.994], [-1.982, 1.241, 7.995], [-2.376, 3.768, 8.085], [1.1, 3.724, 8.719], [-1.09, 3.81, 8.741], [-1.794, 6.419, 8.938], [-3.148, 3.748, 9.206], [-2.126, 1.143, 9.398], [0.347, 1.385, 9.774], [-0.983, 6.124, 10.308], [-4.85, 2.481, 11.776], [0.642, 2.687, 11.867], [-1.449, 4.78, 12.095], [-1.973, 1.906, 12.114], [0.644, 4.754, 13.204], [-3.233, 3.565, 13.251], [-2.575, 1.6, 14.845], [1.203, 2.891, 14.762], [-1.318, 4.124, 14.82], [-0.046, 0.357, 14.755], [-0.674, 2.232, 16.247], [-1.941, 6.026, 16.248], [-0.049, 0.351, 17.71], [-1.308, 4.126, 17.717], [1.21, 2.868, 17.712], [-2.566, 1.61, 17.707]]}, "structure_relaxed_in_r2scan": {"lattice_angstrom": [[2.518, 5.035, 0.0], [-5.035, 2.518, 0.0], [0.344, 1.714, 31.67]], "species": ["Si", "Si", "Pt", "Pt", "Pt", "Pt", "Si", "Si", "O", "O", "O", "O", "O", "C", "C", "C", "C", "C", "C", "C", "C", "C", "C", "C", "C", "C", "C", "C", "C", "C", "C", "C", "C", "C", "C", "C", "C", "C", "C", "C", "C", "C", "C", "C", "C", "C", "C", "C", "C", "C", "C", "C", "C", "C", "C", "C", "C", "C", "C", "C", "C", "C", "C", "C", "C", "C", "C", "C", "C", "C", "C", "C", "C", "C", "C", "C", "C", "C", "C", "C", "C", "C", "C", "C", "C", "C", "C", "C", "C", "C", "C", "C", "C", "C", "C", "C", "C", "C", "C", "C", "C", "C", "C", "O", "O", "O", "O", "O", "Si", "Si", "Pt", "Pt", "Pt", "Pt", "Si", "Si", "Pt", "Pt", "Pt", "Pt", "Si", "Si", "Pt", "Pt", "Pt", "Pt"], "cartesian_positions_angstrom": [[0.29, 3.021, -12.569], [-3.43, 1.835, -12.562], [-0.304, 4.953, -11.228], [-2.853, 6.256, -11.2], [-4.095, 3.69, -11.091], [-1.555, 2.388, -11.025], [-2.164, 4.433, -9.883], [1.56, 5.399, -9.567], [0.305, 5.145, -8.458], [-4.883, 2.604, -8.308], [-1.94, 4.918, -8.31], [1.029, 2.499, -7.862], [-1.225, 2.517, -7.824], [-2.729, 5.0, -7.227], [0.519, 5.061, -7.111], [2.154, 5.056, -7.033], [-0.037, 2.522, -7.018], [-2.342, 2.506, -7.032], [-2.558, 3.766, -6.282], [-2.468, 1.261, -6.265], [-2.562, 6.277, -6.284], [0.036, 3.803, -6.232], [-0.046, 1.258, -6.169], [-1.26, 6.276, -5.411], [-1.252, 3.827, -5.366], [-3.785, 3.751, -5.347], [1.266, 3.745, -5.312], [-1.256, 1.282, -5.272], [-1.263, 5.048, -4.471], [-3.776, 2.502, -4.475], [-3.776, 5.019, -4.442], [-1.262, 2.54, -4.442], [1.259, 5.03, -4.429], [0.0, 5.036, -3.561], [-2.518, 2.518, -3.561], [-2.518, 5.036, -3.561], [0.0, 0.0, -3.561], [0.0, 2.518, -3.561], [0.0, 6.294, -2.67], [-2.518, 3.777, -2.67], [-2.518, 6.294, -2.67], [0.0, 1.259, -2.67], [0.0, 3.777, -2.67], [1.259, 3.777, -1.78], [-1.259, 1.259, -1.78], [-1.259, 3.777, -1.78], [-1.259, 6.294, -1.78], [-3.777, 3.777, -1.78], [1.259, 5.036, -0.89], [-1.259, 2.518, -0.89], [-1.259, 5.036, -0.89], [-3.777, 2.518, -0.89], [1.259, 2.518, -0.89], [-2.518, 5.036, 0.0], [0.0, 0.0, 0.0], [0.0, 2.518, 0.0], [0.0, 5.036, 0.0], [-2.518, 2.518, 0.0], [-2.518, 6.294, 0.89], [0.0, 1.259, 0.89], [0.0, 3.777, 0.89], [-2.518, 1.259, 0.89], [-2.518, 3.777, 0.89], [-1.259, 3.777, 1.78], [-1.259, 6.294, 1.78], [-3.777, 3.777, 1.78], [1.259, 3.777, 1.78], [-1.259, 1.259, 1.78], [-1.259, 5.036, 2.67], [-3.777, 2.518, 2.67], [1.259, 2.518, 2.67], [1.259, 5.036, 2.67], [-1.259, 2.518, 2.67], [0.0, 2.518, 3.561], [0.0, 5.036, 3.561], [-2.518, 2.518, 3.561], [-2.518, 5.036, 3.561], [0.0, 0.0, 3.561], [-0.002, 3.775, 4.444], [0.004, 1.255, 4.451], [-0.006, 6.298, 4.449], [-2.516, 6.292, 4.453], [-2.517, 3.78, 4.455], [-1.266, 1.262, 5.311], [1.259, 3.76, 5.324], [-1.26, 3.796, 5.338], [-3.767, 3.76, 5.364], [-1.261, 6.306, 5.367], [-1.264, 2.543, 6.188], [1.262, 5.02, 6.168], [-3.778, 4.999, 6.238], [-1.248, 5.073, 6.26], [-3.77, 2.509, 6.309], [-0.036, 2.503, 7.068], [0.064, 5.054, 7.1], [2.452, 5.042, 7.119], [-2.524, 5.025, 7.156], [-2.449, 2.513, 7.199], [0.012, 3.776, 7.894], [-0.39, 1.275, 7.95], [-2.696, 6.294, 7.996], [-1.978, 1.241, 8.006], [-2.366, 3.778, 8.096], [1.11, 3.708, 8.728], [-1.078, 3.814, 8.74], [-1.794, 6.424, 8.936], [-3.122, 3.762, 9.221], [-2.12, 1.138, 9.403], [0.367, 1.364, 9.795], [-0.985, 6.131, 10.318], [-4.749, 2.505, 11.794], [0.722, 2.704, 11.888], [-1.372, 4.795, 12.102], [-1.879, 1.901, 12.065], [0.725, 4.762, 13.22], [-3.115, 3.564, 13.278], [-2.482, 1.611, 14.765], [1.28, 2.887, 14.733], [-1.225, 4.139, 14.798], [0.04, 0.356, 14.702], [-0.6, 2.24, 16.194], [-1.854, 6.029, 16.189], [0.035, 0.363, 17.593], [-1.225, 4.135, 17.641], [1.296, 2.881, 17.616], [-2.489, 1.619, 17.598]]}}, {"contact_face": "(110)", "contact_strains_percent": [1.0, -5.5], "area_angstrom2": 31.7, "formula": "C85O10Pt16Si10", "electron_barrier_eV": 3.66, "hole_barrier_eV": 1.64, "interface_energy_J_per_m2": -1.57, "k_mesh": [6, 6, 1], "largest_force_eV_per_angstrom": 0.311, "relaxation_settled": true, "thickest_mixed_layer_angstrom": 0.0, "contact_atoms": 26, "contact_atoms_over_3.6_angstrom_from_the_semiconductors": 22, "structure_from_the_learned_potential": {"lattice_angstrom": [[2.518, 5.035, 0.0], [-5.035, 2.518, 0.0], [1.97, -0.656, 30.963]], "species": ["Si", "Si", "Pt", "Pt", "Pt", "Pt", "Si", "Si", "O", "O", "O", "O", "O", "C", "C", "C", "C", "C", "C", "C", "C", "C", "C", "C", "C", "C", "C", "C", "C", "C", "C", "C", "C", "C", "C", "C", "C", "C", "C", "C", "C", "C", "C", "C", "C", "C", "C", "C", "C", "C", "C", "C", "C", "C", "C", "C", "C", "C", "C", "C", "C", "C", "C", "C", "C", "C", "C", "C", "C", "C", "C", "C", "C", "C", "C", "C", "C", "C", "C", "C", "C", "C", "C", "C", "C", "C", "C", "C", "C", "C", "C", "C", "C", "C", "C", "C", "C", "C", "O", "O", "O", "O", "O", "Si", "Si", "Pt", "Pt", "Pt", "Pt", "Si", "Si", "Pt", "Pt", "Pt", "Pt", "Si", "Si", "Pt", "Pt", "Pt", "Pt"], "cartesian_positions_angstrom": [[0.238, 3.016, -12.63], [-3.426, 1.876, -12.622], [-0.347, 4.961, -11.293], [-2.883, 6.274, -11.258], [-4.109, 3.707, -11.109], [-1.578, 2.39, -10.988], [-2.182, 4.466, -9.881], [1.568, 5.366, -9.555], [0.305, 5.129, -8.47], [-4.874, 2.592, -8.307], [-1.93, 4.917, -8.302], [1.035, 2.508, -7.863], [-1.234, 2.515, -7.814], [-2.722, 5.005, -7.218], [0.518, 5.062, -7.117], [2.155, 5.05, -7.029], [-0.026, 2.524, -7.014], [-2.308, 2.512, -6.98], [-2.573, 3.769, -6.278], [-2.477, 1.262, -6.278], [-2.564, 6.277, -6.272], [0.037, 3.805, -6.231], [-0.051, 1.257, -6.17], [-1.262, 6.274, -5.412], [-1.251, 3.826, -5.365], [-3.788, 3.754, -5.346], [1.266, 3.74, -5.311], [-1.253, 1.29, -5.271], [-3.775, 2.504, -4.472], [-1.266, 5.048, -4.47], [-1.26, 2.54, -4.434], [-3.775, 5.021, -4.442], [1.252, 5.03, -4.431], [0.0, 5.036, -3.561], [-2.518, 2.518, -3.561], [-2.518, 5.036, -3.561], [0.0, 0.0, -3.561], [0.0, 2.518, -3.561], [0.0, 6.294, -2.67], [-2.518, 3.777, -2.67], [-2.518, 6.294, -2.67], [0.0, 1.259, -2.67], [0.0, 3.777, -2.67], [1.259, 3.777, -1.78], [-1.259, 1.259, -1.78], [-1.259, 3.777, -1.78], [-1.259, 6.294, -1.78], [-3.777, 3.777, -1.78], [1.259, 5.036, -0.89], [-1.259, 2.518, -0.89], [-1.259, 5.036, -0.89], [-3.777, 2.518, -0.89], [1.259, 2.518, -0.89], [-2.518, 5.036, 0.0], [0.0, 0.0, 0.0], [0.0, 2.518, 0.0], [0.0, 5.036, 0.0], [-2.518, 2.518, 0.0], [-2.518, 6.294, 0.89], [0.0, 1.259, 0.89], [0.0, 3.777, 0.89], [-2.518, 1.259, 0.89], [-2.518, 3.777, 0.89], [-1.259, 3.777, 1.78], [-1.259, 6.294, 1.78], [-3.777, 3.777, 1.78], [1.259, 3.777, 1.78], [-1.259, 1.259, 1.78], [-1.259, 5.036, 2.67], [-3.777, 2.518, 2.67], [1.259, 2.518, 2.67], [1.259, 5.036, 2.67], [-1.259, 2.518, 2.67], [0.0, 2.518, 3.561], [0.0, 5.036, 3.561], [-2.518, 2.518, 3.561], [-2.518, 5.036, 3.561], [0.0, 0.0, 3.561], [-2.496, 6.295, 4.433], [-0.003, 3.776, 4.434], [-2.539, 3.776, 4.44], [-2.498, 1.264, 4.471], [-0.013, 1.256, 4.47], [-1.294, 3.766, 5.3], [1.29, 3.784, 5.29], [-1.214, 6.29, 5.349], [-3.82, 3.782, 5.353], [-1.255, 1.264, 5.416], [-1.235, 4.999, 6.186], [1.241, 2.557, 6.192], [-3.777, 2.52, 6.247], [1.261, 4.993, 6.257], [-1.267, 2.569, 6.295], [-2.52, 5.026, 6.99], [0.006, 4.621, 7.051], [-0.001, 3.012, 7.079], [-2.504, 7.398, 7.136], [-2.544, 2.667, 7.187], [-2.515, 6.117, 7.802], [-2.524, 3.95, 7.834], [0.069, 0.61, 8.244], [-2.67, 1.9, 8.314], [-0.009, 2.856, 8.489], [0.077, 4.44, 8.997], [-3.921, 2.442, 9.465], [-0.892, 5.505, 10.871], [1.628, 4.316, 10.89], [0.391, 1.793, 11.004], [-2.141, 3.04, 11.027], [-1.505, 1.145, 12.356], [-2.791, 4.924, 12.372], [-2.139, 3.044, 13.921], [1.636, 4.304, 13.865], [-0.884, 5.565, 13.846], [0.372, 1.788, 13.909], [-4.027, 2.409, 15.344], [-0.25, 3.692, 15.35], [-0.882, 5.562, 16.808], [0.376, 1.79, 16.821], [-2.144, 3.045, 16.833], [1.639, 4.308, 16.791]]}, "structure_relaxed_in_r2scan": {"lattice_angstrom": [[2.518, 5.035, 0.0], [-5.035, 2.518, 0.0], [1.971, -0.615, 30.657]], "species": ["Si", "Si", "Pt", "Pt", "Pt", "Pt", "Si", "Si", "O", "O", "O", "O", "O", "C", "C", "C", "C", "C", "C", "C", "C", "C", "C", "C", "C", "C", "C", "C", "C", "C", "C", "C", "C", "C", "C", "C", "C", "C", "C", "C", "C", "C", "C", "C", "C", "C", "C", "C", "C", "C", "C", "C", "C", "C", "C", "C", "C", "C", "C", "C", "C", "C", "C", "C", "C", "C", "C", "C", "C", "C", "C", "C", "C", "C", "C", "C", "C", "C", "C", "C", "C", "C", "C", "C", "C", "C", "C", "C", "C", "C", "C", "C", "C", "C", "C", "C", "C", "C", "O", "O", "O", "O", "O", "Si", "Si", "Pt", "Pt", "Pt", "Pt", "Si", "Si", "Pt", "Pt", "Pt", "Pt", "Si", "Si", "Pt", "Pt", "Pt", "Pt"], "cartesian_positions_angstrom": [[0.258, 3.01, -12.556], [-3.46, 1.826, -12.552], [-0.329, 4.945, -11.212], [-2.88, 6.242, -11.191], [-4.112, 3.68, -11.081], [-1.579, 2.378, -11.025], [-2.192, 4.418, -9.864], [1.55, 5.396, -9.559], [0.288, 5.135, -8.468], [-4.894, 2.599, -8.307], [-1.948, 4.918, -8.302], [1.031, 2.496, -7.868], [-1.21, 2.515, -7.823], [-2.736, 5.001, -7.215], [0.507, 5.056, -7.118], [2.142, 5.048, -7.032], [-0.031, 2.519, -7.016], [-2.346, 2.501, -7.041], [-2.551, 3.762, -6.28], [-2.466, 1.256, -6.266], [-2.557, 6.277, -6.278], [0.034, 3.802, -6.231], [-0.047, 1.251, -6.172], [-1.256, 6.275, -5.408], [-1.252, 3.832, -5.363], [-3.787, 3.751, -5.35], [1.265, 3.75, -5.311], [-1.258, 1.286, -5.276], [-3.776, 2.503, -4.476], [-1.263, 5.051, -4.466], [-1.262, 2.542, -4.442], [-3.775, 5.022, -4.445], [1.259, 5.036, -4.429], [0.0, 5.036, -3.561], [-2.518, 2.518, -3.561], [-2.518, 5.036, -3.561], [0.0, 0.0, -3.561], [0.0, 2.518, -3.561], [0.0, 6.294, -2.67], [-2.518, 3.777, -2.67], [-2.518, 6.294, -2.67], [0.0, 1.259, -2.67], [0.0, 3.777, -2.67], [1.259, 3.777, -1.78], [-1.259, 1.259, -1.78], [-1.259, 3.777, -1.78], [-1.259, 6.294, -1.78], [-3.777, 3.777, -1.78], [1.259, 5.036, -0.89], [-1.259, 2.518, -0.89], [-1.259, 5.036, -0.89], [-3.777, 2.518, -0.89], [1.259, 2.518, -0.89], [-2.518, 5.036, 0.0], [0.0, 0.0, 0.0], [0.0, 2.518, 0.0], [0.0, 5.036, 0.0], [-2.518, 2.518, 0.0], [-2.518, 6.294, 0.89], [0.0, 1.259, 0.89], [0.0, 3.777, 0.89], [-2.518, 1.259, 0.89], [-2.518, 3.777, 0.89], [-1.259, 3.777, 1.78], [-1.259, 6.294, 1.78], [-3.777, 3.777, 1.78], [1.259, 3.777, 1.78], [-1.259, 1.259, 1.78], [-1.259, 5.036, 2.67], [-3.777, 2.518, 2.67], [1.259, 2.518, 2.67], [1.259, 5.036, 2.67], [-1.259, 2.518, 2.67], [0.0, 2.518, 3.561], [0.0, 5.036, 3.561], [-2.518, 2.518, 3.561], [-2.518, 5.036, 3.561], [0.0, 0.0, 3.561], [-2.494, 6.296, 4.436], [-0.003, 3.773, 4.43], [-2.538, 3.775, 4.443], [-2.497, 1.265, 4.471], [-0.012, 1.258, 4.472], [-1.29, 3.766, 5.302], [1.288, 3.782, 5.285], [-1.214, 6.291, 5.348], [-3.817, 3.78, 5.358], [-1.253, 1.254, 5.417], [-1.231, 4.999, 6.187], [1.24, 2.561, 6.195], [-3.769, 2.517, 6.258], [1.265, 4.983, 6.263], [-1.27, 2.56, 6.3], [-2.516, 5.029, 6.98], [0.005, 4.612, 7.055], [-0.002, 2.997, 7.081], [-2.497, 7.397, 7.139], [-2.543, 2.672, 7.205], [-2.511, 6.122, 7.791], [-2.524, 3.959, 7.832], [0.061, 0.606, 8.251], [-2.667, 1.909, 8.335], [-0.001, 2.845, 8.493], [0.068, 4.438, 9.006], [-3.94, 2.427, 9.497], [-0.878, 5.549, 10.847], [1.634, 4.35, 10.849], [0.391, 1.856, 10.925], [-2.096, 3.089, 10.932], [-1.501, 1.174, 12.259], [-2.787, 4.949, 12.272], [-2.141, 3.058, 13.779], [1.64, 4.318, 13.745], [-0.88, 5.579, 13.729], [0.374, 1.794, 13.774], [-4.032, 2.415, 15.189], [-0.25, 3.696, 15.183], [-0.885, 5.57, 16.596], [0.372, 1.8, 16.624], [-2.144, 3.059, 16.626], [1.634, 4.318, 16.595]]}}], "notes_on_the_results": {"notes": ["the search could add or remove atoms at the chemical potentials given, as if from a reservoir, and the interface energy includes what that gained; had the two crystals been their only source, with pure elements left over, the same cells would give −0.99 J/m², or less if those elements reacted in turn", "the learned potential has this contact's own cell up to 4% from r²SCAN's, so its choice of cells, and the strain energy that the interface energy rests on, are less sure"]}, "run_times": ["structure search with the learned potential PET-MAD, 2 runs (121 to 126 atoms): 872 to 1,723 s each on 16 vCPUs (AMD EPYC, Intel Xeon).", "r²SCAN relaxation in our DFT code, 2 runs (121 to 126 atoms): 147 to 270 s each on 16 vCPUs (AMD EPYC, Intel Xeon).", "r²SCAN single point in our DFT code, 2 runs (121 to 126 atoms): 370 to 483 s each on 16 vCPUs (AMD EPYC, Intel Xeon)."]}